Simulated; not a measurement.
{"formula": "C15H12N2O2", "space_group": "Cc", "property": "electric field gradients and quadrupole couplings", "method": {"name": "r²SCAN+rVV10", "program": "dft", "known_error": "In our tests on 74 crystals, 83 quadrupole couplings of various elements lay typically 10% from the measured ones, and within 25% four times in five, though small ones can be far off."}, "notes": ["The gradients are for atoms at rest. Vzz is the tensor's principal value of largest size. A coupling is the size of eQVzz/h, for the isotope's tabulated quadrupole moment Q (Stone, IAEA, INDC(NDS)-0833, 2021). A site's number counts its element's sites in the structure's order.", "Our tests had no ²H, and no ¹⁴N in a molecule. Where water or a CH₃, NH₃ or NH₄ group turns, a measured coupling is an average, and can be far smaller.", "The remaining notes are on the crystal's structure and ground state.", "In a crystal of molecules, the gap in r²SCAN+rVV10 was typically 35 to 45% narrower than by G₀W₀ in our tests."], "caution": "Some of these results are doubtful; see the notes after them.", "structure": {"cell": {"a": 15.102, "b": 5.817, "c": 15.415, "beta": 117.12}, "sites": [["C", "4a", 0, 0.0482, 0], ["C", "4a", 0.0069, 0.1406, 0.9205], ["C", "4a", 0.0528, 0.1517, 0.5461], ["C", "4a", 0.0664, 0.0315, 0.8851], ["C", "4a", 0.1165, 0.1682, 0.4282], ["C", "4a", 0.1118, 0.2629, 0.5102], ["C", "4a", 0.1702, 0.4679, 0.5526], ["C", "4a", 0.2254, 0.1007, 0.2278], ["C", "4a", 0.2469, 0.2566, 0.171], ["C", "4a", 0.2647, 0.2479, 0.8266], ["C", "4a", 0.2859, 0.0909, 0.7676], ["C", "4a", 0.3326, 0.2216, 0.1587], ["C", "4a", 0.3706, 0.1264, 0.7543], ["C", "4a", 0.3803, 0.1785, 0.4922], ["C", "4a", 0.3937, 0.0326, 0.2005], ["H", "4a", -0.0024, 0.1256, 0.6318], ["H", "4a", 0.0729, 0.1068, 0.824], ["H", "4a", 0.1611, 0.2575, 0.4002], ["H", "4a", 0.1609, 0.1317, 0.2394], ["H", "4a", 0.2031, 0.4561, 0.0088], ["H", "4a", 0.3324, 0.2271, 0.4168], ["H", "4a", 0.3503, 0.3453, 0.1162], ["H", "4a", 0.3356, 0.1476, 0.5297], ["H", "4a", 0.418, 0.2735, 0.7874], ["H", "4a", 0.4233, 0.0246, 0.4956], ["H", "4a", 0.4603, 0.0087, 0.1915], ["H", "4a", 0.4673, 0.2036, 0.3863], ["O", "4a", 0.0429, 0.7684, 0.1236], ["O", "4a", 0.4453, 0.3647, 0.542], ["N", "4a", 0.1835, 0.4443, 0.134], ["N", "4a", 0.2505, 0.3722, 0.8775]], "relaxed_in": "r²SCAN+rVV10", "starting_structure": "a measured one from the Crystallography Open Database"}, "values": {"sites": {"C1": {"Vzz_1e21_V_per_m2": -2.99, "asymmetry": 0.59}, "C2": {"Vzz_1e21_V_per_m2": 2.33, "asymmetry": 0.24}, "C3": {"Vzz_1e21_V_per_m2": -3.08, "asymmetry": 0.29}, "C4": {"Vzz_1e21_V_per_m2": 2.37, "asymmetry": 0.22}, "C5": {"Vzz_1e21_V_per_m2": 2.67, "asymmetry": 0.28}, "C6": {"Vzz_1e21_V_per_m2": 1.76, "asymmetry": 0.5}, "C7": {"Vzz_1e21_V_per_m2": 3.72, "asymmetry": 0.12}, "C8": {"Vzz_1e21_V_per_m2": 2.64, "asymmetry": 0.13}, "C9": {"Vzz_1e21_V_per_m2": 2.56, "asymmetry": 0.88}, "C10": {"Vzz_1e21_V_per_m2": -3.71, "asymmetry": 0.03}, "C11": {"Vzz_1e21_V_per_m2": -2.11, "asymmetry": 0.27}, "C12": {"Vzz_1e21_V_per_m2": 2.66, "asymmetry": 0.18}, "C13": {"Vzz_1e21_V_per_m2": 2.78, "asymmetry": 0.29}, "C14": {"Vzz_1e21_V_per_m2": 4.92, "asymmetry": 0.08}, "C15": {"Vzz_1e21_V_per_m2": 3.1, "asymmetry": 0.03}, "H1": {"Vzz_1e21_V_per_m2": 3.93, "asymmetry": 0.13, "isotope": "2H", "quadrupole_coupling_size_MHz": 0.272, "highest_NQR_line_MHz": 0.213}, "H2": {"Vzz_1e21_V_per_m2": 2.91, "asymmetry": 0.08, "isotope": "2H", "quadrupole_coupling_size_MHz": 0.201, "highest_NQR_line_MHz": 0.155}, "H3": {"Vzz_1e21_V_per_m2": 2.81, "asymmetry": 0.08, "isotope": "2H", "quadrupole_coupling_size_MHz": 0.194, "highest_NQR_line_MHz": 0.15}, "H4": {"Vzz_1e21_V_per_m2": 2.9, "asymmetry": 0.06, "isotope": "2H", "quadrupole_coupling_size_MHz": 0.2, "highest_NQR_line_MHz": 0.153}, "H5": {"Vzz_1e21_V_per_m2": 2.49, "asymmetry": 0.08, "isotope": "2H", "quadrupole_coupling_size_MHz": 0.172, "highest_NQR_line_MHz": 0.132}, "H6": {"Vzz_1e21_V_per_m2": 2.69, "asymmetry": 0.09, "isotope": "2H", "quadrupole_coupling_size_MHz": 0.186, "highest_NQR_line_MHz": 0.144}, "H7": {"Vzz_1e21_V_per_m2": 2.83, "asymmetry": 0.09, "isotope": "2H", "quadrupole_coupling_size_MHz": 0.196, "highest_NQR_line_MHz": 0.151}, "H8": {"Vzz_1e21_V_per_m2": 2.78, "asymmetry": 0.09, "isotope": "2H", "quadrupole_coupling_size_MHz": 0.192, "highest_NQR_line_MHz": 0.148}, "H9": {"Vzz_1e21_V_per_m2": 2.83, "asymmetry": 0.07, "isotope": "2H", "quadrupole_coupling_size_MHz": 0.196, "highest_NQR_line_MHz": 0.15}, "H10": {"Vzz_1e21_V_per_m2": 2.7, "asymmetry": 0.08, "isotope": "2H", "quadrupole_coupling_size_MHz": 0.186, "highest_NQR_line_MHz": 0.144}, "H11": {"Vzz_1e21_V_per_m2": 2.79, "asymmetry": 0.06, "isotope": "2H", "quadrupole_coupling_size_MHz": 0.193, "highest_NQR_line_MHz": 0.147}, "H12": {"Vzz_1e21_V_per_m2": 2.89, "asymmetry": 0.08, "isotope": "2H", "quadrupole_coupling_size_MHz": 0.199, "highest_NQR_line_MHz": 0.154}, "O1": {"Vzz_1e21_V_per_m2": 14.9, "asymmetry": 0.74, "isotope": "17O", "quadrupole_coupling_size_MHz": 9.23, "highest_NQR_line_MHz": 2.55}, "O2": {"Vzz_1e21_V_per_m2": 17.0, "asymmetry": 0.81, "isotope": "17O", "quadrupole_coupling_size_MHz": 10.5, "highest_NQR_line_MHz": 2.87}, "N1": {"Vzz_1e21_V_per_m2": -9.26, "asymmetry": 0.11, "Vzz_axis": "at 53° to its shortest bond (to C)", "isotope": "14N", "quadrupole_coupling_size_MHz": 4.58, "highest_NQR_line_MHz": 3.56}, "N2": {"Vzz_1e21_V_per_m2": -7.95, "asymmetry": 0.15, "Vzz_axis": "towards a neighbouring C", "isotope": "14N", "quadrupole_coupling_size_MHz": 3.93, "highest_NQR_line_MHz": 3.09}}}, "ground_state": {"method": "r²SCAN+rVV10", "program": "dft", "energy_above_hull_meV_per_atom": 265, "magnetic_order": "none"}, "notes_on_the_results": {"notes": ["By Löwdin's projections, N1's p orbital along the axis of Vzz holds 1.59 electrons, and the two across it 1.15 each on average; N2's p orbital along the axis of Vzz holds 1.49 electrons, and the two across it 1.11 each on average. These counts move charge from anions to cations, so they compare only between sites with like neighbours, and to about 0.03 electron. In our tests such counts followed large changes of a gradient, but not always those of about 10%.", "Where the asymmetry is near 1, Vzz's sign and axis say little.", "The remaining notes are on the crystal's structure and ground state.", "Its volume ends 6% smaller than in the measured structure from which it began. The calculation leaves out thermal and zero-point expansion."]}, "run_times": {"this_property": ["r²SCAN+rVV10 single point with electric field gradients (62 atoms, 100 k-points): 55 s on 16 vCPUs (Intel Xeon).", "r²SCAN+rVV10 single point (62 atoms, 100 k-points): 59 s on 16 vCPUs (Intel Xeon).", "Together these used 30 vCPU-minutes."]}}